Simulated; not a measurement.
{"formula": "La2Ir3AuSn4", "space_group": "P-4m2", "property": "orbital make-up of the electronic states", "method": {"name": "r²SCAN, with Löwdin's projections of the states", "program": "our DFT code", "known_error": "In our tests on 61 crystals, our DFT code and VASP agreed within 0.05 eV on a centre and 1 point on a share nine times in ten, but another choice of orbitals often changes a share by 10 to 60% of itself, and typically moves a centre by 0.1 eV, or by 0.3 for an early metal's d and 0.7 for a metal's p."}, "notes": ["Our DFT code projects the states on free atoms' orbitals, made orthogonal by Löwdin's method, and our own script averages over energy, so counts and shares are approximate.", "A shell's centre is the mean energy of the middle 80% of its filled states, over all its element's atoms, and its marks are the means around their 10% and 90% points. Its count includes its share of the bonds, so a formally empty shell has one too.", "Energies are from the Fermi level, and states are counted down to −12 eV, or −17 for La 5d, Sn 5s and Sn 5p. A shell may have gaps between its marks, so its centre is a mean and needn't be a level. Weight in a distant band can pull a mark far out, and the centre too.", "Densities of states are of both spins, and are converged to about 5%, except beside narrow peaks and in dips. Those at the Fermi level are averaged over about 0.1 eV, so beside a steep edge they take in its tail.", "The rest of the states lies in shells that aren't named, such as most elements' outer s, or in no orbital, as between the atoms. Most metals' empty p shells aren't projected on, so their neighbours' counts and shares take in part of that weight.", "The d shell of La is wide enough to take in part of the neighbours' states, so its weight in the filled states and at the Fermi level can be too high.", "The f shell of La is empty in the free atom, so its count is mixed in from other states, and its weight in the filled states and at the Fermi level depends much on the projection.", "These states are calculated without spin–orbit coupling, which would split Au 5d, Ir 5d and Sn 5p."], "values": {"filled_shells": {"La 5d": {"electrons_per_atom": 2.1, "centre_eV": -2.38, "lower_mark_eV": -7.1, "upper_mark_eV": -0.3}, "La 4f": {"electrons_per_atom": 0.2, "centre_eV": -1.67, "lower_mark_eV": -4.7, "upper_mark_eV": -0.2}, "Ir 5d": {"electrons_per_atom": 8.2, "centre_eV": -2.41, "lower_mark_eV": -4.3, "upper_mark_eV": -0.9}, "Au 5d": {"electrons_per_atom": 9.6, "centre_eV": -5.23, "lower_mark_eV": -6.1, "upper_mark_eV": -3.5}, "Sn 5s": {"electrons_per_atom": 1.4, "centre_eV": -7.97, "lower_mark_eV": -9.7, "upper_mark_eV": -3.1}, "Sn 5p": {"electrons_per_atom": 2.7, "centre_eV": -3.36, "lower_mark_eV": -6.3, "upper_mark_eV": -0.6}}, "states_at_the_fermi_level_per_eV_per_atom": 0.55, "mean_states_per_eV_per_atom_in_ranges_from_the_fermi_level": {"−1.5 to 0 eV": 0.64, "−0.3 to 0 eV": 0.66, "0 to 0.3 eV": 0.52, "0 to 1.5 eV": 0.43}, "shares_at_the_fermi_level_percent": {"Ir 5d": 34, "Sn 5p": 27, "La 5d": 25, "La 4f": 3, "Au 5d": 2, "Sn 5s": 2, "the rest": 7}, "states_at_the_fermi_level_per_eV_per_atom_of_its_element": {"La 5d": 0.67, "La 4f": 0.077, "Ir 5d": 0.62, "Au 5d": 0.13, "Sn 5s": 0.029, "Sn 5p": 0.37}}, "structure": {"cell": {"a": 4.578, "c": 10.762}, "sites": [["La", "2g", 0, 0.5, 0.254], ["Ir", "1a", 0, 0, 0], ["Ir", "2g", 0, 0.5, 0.6273], ["Au", "1b", 0.5, 0.5, 0], ["Sn", "1c", 0.5, 0.5, 0.5], ["Sn", "1d", 0, 0, 0.5], ["Sn", "2g", 0, 0.5, 0.8665]], "relaxed_in": "r²SCAN", "starting_structure": "a calculated one from the Alexandria database"}, "ground_state": {"method": "r²SCAN", "program": "our DFT code", "energy_above_hull_meV_per_atom": 47, "magnetic_order": "none"}, "notes_on_the_results": {"notes": ["Within 1.5 eV of the Fermi level the density of states, per eV and atom and averaged over about 0.1 eV, is highest (0.83) at −0.50 eV. Within 1.5 eV of the Fermi level it is lowest (0.30) at +1.40 eV."]}, "run_times": {"this_property": ["Our DFT code, r²SCAN single point with density of states (10 atoms, 256 k-points, 1,176-point k-mesh for the density of states, spin-polarised): 2.8 min on 16 vCPUs (AMD EPYC)."]}}